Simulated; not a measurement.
{"formula": "AgPd2Br6", "space_group": "C2/c", "property": "electric field gradients and quadrupole couplings", "method": {"name": "r²SCAN+rVV10", "program": "dft", "known_error": "In our tests on 74 crystals, none a known magnet or with a U, 83 quadrupole couplings lay typically 10% from the measured ones, but small ones can be far off, and in four salts with nearly degenerate d orbitals Fe's Mössbauer splittings were mostly 1.6 to 3 times too large."}, "notes": ["The gradients are for atoms at rest. Vzz is the tensor's principal value of largest size. A coupling is the size of eQVzz/h, for the isotope's tabulated quadrupole moment Q (Stone, IAEA, INDC(NDS)-0833, 2021). A site's number counts its element's sites in the structure's order.", "The gradients are those of the magnetic state, whose order, uneven filling of the orbitals or slight distortion can give a site a gradient or an asymmetry that the structure's symmetry forbids. Where it makes a site's atoms differ, the largest is given. An NQR line leaves out the hyperfine field of that order, which would split it.", "The remaining notes are on the crystal's structure and ground state.", "r²SCAN+rVV10 can choose the wrong magnetic order, or give one to a crystal that really has none."], "caution": "The crystal's structure or ground state is in some doubt; see the notes after the results.", "values": {"sites": {"Ag": {"Vzz_1e21_V_per_m2": 6.39, "asymmetry": 0.09}, "Pd": {"Vzz_1e21_V_per_m2": null}, "Br1": {"Vzz_1e21_V_per_m2": -38.4, "asymmetry": 0.76, "Vzz_axis": "at 90° to its shortest bond (to Pd)", "isotope": "79Br", "quadrupole_coupling_size_MHz": 286, "highest_NQR_line_MHz": 156}, "Br2": {"Vzz_1e21_V_per_m2": -41.7, "asymmetry": 0.29, "Vzz_axis": "at 89° to its shortest bond (to Pd)", "isotope": "79Br", "quadrupole_coupling_size_MHz": 311, "highest_NQR_line_MHz": 158}, "Br3": {"Vzz_1e21_V_per_m2": -42.0, "asymmetry": 0.56, "Vzz_axis": "at 89° to its shortest bond (to Pd)", "isotope": "79Br", "quadrupole_coupling_size_MHz": 313, "highest_NQR_line_MHz": 165}}}, "structure": {"cell": {"a": 14.444, "b": 10.781, "c": 7.052, "beta": 120.76}, "sites": [["Ag", "4e", 0, -0.0106, 0.25], ["Pd", "8f", 0.2483, 0.0848, 0.3672], ["Br", "8f", 0.1292, 0.1844, 0.0112], ["Br", "8f", 0.1323, 0.1661, 0.4973], ["Br", "8f", 0.133, 0.5082, 0.2653]], "relaxed_in": "r²SCAN+rVV10", "starting_structure": "a calculated one from the Alexandria database"}, "ground_state": {"method": "r²SCAN+rVV10", "program": "dft", "energy_above_hull_meV_per_atom": 47, "magnetic_order": "antiferromagnetic"}, "notes_on_the_results": {"notes": ["In 10²¹ V/m², Vzz comes out as −15.9 (asymmetry 0.06) at Pd. That isn't given as a value, since it's what is left of large parts that cancel, on which our codes have disagreed.", "By Löwdin's projections, Br1's p orbital along the axis of Vzz holds 1.97 electrons, and the two across it 1.67 each on average; Br2's p orbital along the axis of Vzz holds 1.97 electrons, and the two across it 1.66 each on average; Br3's p orbital along the axis of Vzz holds 1.97 electrons, and the two across it 1.63 each on average. These counts move charge from anions to cations, so they compare only between sites with like neighbours, and to about 0.03 electron. In our tests such counts followed large changes of a gradient, but not always those of about 10%.", "The remaining notes are on the crystal's structure and ground state.", "The crystal's relaxation moved far from the starting structure.", "In r²SCAN+rVV10, a gap as narrow as this crystal's is often half the real one, or less."]}, "run_times": {"this_property": ["r²SCAN+rVV10 single point with electric field gradients (36 atoms, 96 k-points, spin-polarised): 1.9 min on 16 vCPUs (Intel Xeon).", "r²SCAN+rVV10 single point (36 atoms, 96 k-points, spin-polarised): 4.9 min on 16 vCPUs (Intel Xeon).", "Together these used 1.8 vCPU-hours."]}}